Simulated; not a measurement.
{"formula": "Mg6MnVO8", "space_group": "P4/mmm", "property": "magnetic ordering temperature, exchange couplings and magnons", "method": {"name": "r²SCAN linear response, with a classical Monte Carlo", "program": "The DFT code and UppASD 6.0.2", "known_error": "On insulators it came within a fifth of the measured ordering temperature for 10 of 16 in our first test, but within a quarter for only 3 of 11 in a second, where it gave 0.5 to 5 times the measured one."}, "notes": ["These values belong to the calculated collinear order, which may well not be the real one, and another order would have others.", "The spins are turned slightly, with all the electrons free to relax, and the energy is mapped on E = −Σ J e·e over pairs of unit vectors, so a positive J favours parallel spins.", "The response is on a k-mesh of 64 points, with 332 empty bands and a smearing of 0.05 eV.", "The response leaves out the U with which the crystal was relaxed.", "The model leaves out anisotropy, which can hold a collinear order against a small gain.", "The Curie–Weiss temperature is much rougher than an ordering temperature, and can have the wrong sign where couplings compete.", "A coupling's neighbours are the number of such pairs that an atom of its first site has, on average.", "For Cr, Mn, Fe and Ni, r²SCAN's couplings are about 1.1 to 1.7 times too strong (judging by Alaei et al., arXiv:2504.15764). Classical spins order too low, which partly hides that in the temperature.", "The remaining notes are on the crystal's structure and ground state.", "In our tests on oxides, the gap in r²SCAN with a U missed measured ones by 0.5 eV on average, and was about as often too wide as too narrow.", "r²SCAN+U can choose the wrong magnetic order, or give one to a crystal that really has none."], "caution": "Some of these results are doubtful; see the notes after them.", "values": {"neel_temperature_K": null, "mean_field_temperature_K": null, "curie_weiss_temperature_K": -649, "model_keeps_the_order": false, "magnon_bandwidth_meV": null, "mean_spins_with_what_they_induce_μB": {"Mn": 4.85, "V": 2.89}, "chief_couplings": [{"pair": "Mn–V", "distance_Å": 3.01, "neighbours": 4, "spins": "half opposed", "J_meV": -32.7}, {"pair": "Mn–Mn", "distance_Å": 4.26, "neighbours": 4, "spins": "opposed", "J_meV": -11.9}, {"pair": "Mn–Mn", "distance_Å": 8.52, "neighbours": 4, "spins": "parallel", "J_meV": 0.15}, {"pair": "Mn–Mn", "distance_Å": 8.52, "neighbours": 2, "spins": "parallel", "J_meV": 0.01}, {"pair": "V–V", "distance_Å": 4.26, "neighbours": 4, "spins": "opposed", "J_meV": -19.7}, {"pair": "V–V", "distance_Å": 6.02, "neighbours": 2, "spins": "parallel", "J_meV": 2.7}, {"pair": "V–V", "distance_Å": 6.02, "neighbours": 2, "spins": "parallel", "J_meV": 0.2}]}, "structure": {"cell": {"a": 4.258, "c": 8.52}, "sites": [["Mg", "1a", 0, 0, 0], ["Mg", "1c", 0.5, 0.5, 0], ["Mg", "4i", 0, 0.5, 0.2468], ["Mn", "1b", 0, 0, 0.5], ["V", "1d", 0.5, 0.5, 0.5], ["O", "2e", 0, 0.5, 0.5], ["O", "2f", 0, 0.5, 0], ["O", "2g", 0, 0, 0.242], ["O", "2h", 0.5, 0.5, 0.2456]], "relaxed_in": "r²SCAN+U (U = 1.7 eV on Mn and 1 eV on V)", "starting_structure": "a calculated one from the Materials Project"}, "ground_state": {"method": "r²SCAN+U", "program": "dft", "energy_above_hull_meV_per_atom": 36, "magnetic_order": "antiferromagnetic", "kind_of_order_is_decided_in_this_method": false}, "notes_on_the_results": {"notes": ["In this calculation it is an insulator.", "All of one atom's couplings add up to: Mn +59.1, V +93.1 meV. In such a sum each counts as positive where it favours this order. The model fades them out between 7 and 14 Å, and each sum is of the faded ones, though the chief couplings are given whole. Pairs that the crystal's symmetry relates have different couplings in this order, which no Heisenberg model on a rigid lattice would give. The couplings are therefore averaged, and then add up to: Mn +51.4, V +85.4 meV. In the model, parallel spins lie 129 meV per spin above this order, with the structure held.", "Cooled in UppASD, the model ends in a spiral or canted state, 3.6 meV per spin below this order. That gain is 9.4% of the cooled state's energy. In that state the Mn–V pairs at 3.01 Å that are parallel in this order have a mean cosine of −0.83, and the V–V pairs at 4.26 Å that are opposed in this order have a mean cosine of +0.39. That is for the averaged couplings. With those that were calculated, a small turn lowers this order's energy.", "In a classical Monte Carlo (UppASD) the cooled state orders at 60 K, against 330 K in mean field. Since that state isn't the collinear order that was calculated, neither of its temperatures is given as a value. Couplings from small turns may not hold so far from the calculated order, so they suggest only that turning some spins would lower it. In one direction its order has next to no stiffness, since its layers or chains are hardly coupled or since couplings cancel, and a lone layer or chain of such spins never quite orders. So the Monte Carlo's figure is only an estimate: the temperature at which the order spreads across the finite sample that was simulated, or across one of its layers. Whether and where the real crystal orders would depend on its anisotropy and on quantum fluctuations, which are left out.", "With the same couplings, quantum spins that all had one S would have mean-field and Curie–Weiss temperatures (S + 1)/S times as large as these classical ones. But the model's moments differ in size, and if the real spins do too, no such factor holds.", "The remaining notes are on the crystal's structure and ground state.", "The lowest calculated mixture of competing phases rests on the fitted energy of Mn, with which that metal's compounds are usually off by 0.1 eV for each of its atoms, and seldom by over 0.3. Alloys and other metal-rich compounds of Mn are left out in r²SCAN+U, and one of them might lower the mixture.", "The magnetic order is undecided, since the lowest states are too close to rank with confidence.", "In rougher runs, whose k-points may differ, another magnetic order lies only 1.1 meV per Mn or V atom above the one that is given, and has a gap in r²SCAN+U that is about 0.4 eV narrower.", "In its magnetic order, a distortion strains the crystal by up to 0.4%, which is averaged out in the structure that is given."]}, "run_times": {"this_property": ["r²SCAN single point (32 atoms, 72 k-points, spin-polarised, light settings): 10 s on 16 vCPUs (Intel Xeon).", "r²SCAN single point with exchange couplings (32 atoms, 64 k-points, spin-polarised): 11 min on 16 vCPUs (Intel Xeon).", "UppASD, classical Heisenberg Monte Carlo temperature scan with the model's ground state (4 spins and 316 couplings per cell, supercells of some thousands of spins): 94 s on 16 vCPUs (AMD EPYC).", "Together these used 3.3 vCPU-hours."]}}